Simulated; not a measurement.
{"formula": "Si", "space_group": "Fd-3m", "property": "the optical frequencies, with the atoms that move in each", "method": {"name": "lattice dynamics at Γ, starting from the crystal as relaxed in revPBE", "program": "our DFT code", "run_in": "revPBE", "as_run": ["Our DFT code calculated the vibrations at Γ by perturbation theory in revPBE, for the relaxed crystal."], "in_general": "The harmonic frequencies at the zone centre of the primitive cell are calculated in the ground state's own method and magnetic order, for a metal or an insulator. They leave out the longitudinal shift, anharmonicity and the rest of the zone, so they can't show that a crystal is stable. Against 15 or more crystals' measurements, r²SCAN's and HSE06's highest frequency was typically 2 or 3% off, more if soft. Our DFT code gives the force constants, or VASP the forces on displaced atoms, from which our own scripts take them. The scripts impose the crystal's symmetry and the acoustic sum rule, and find the modes."}, "notes": ["Our DFT code calculated the vibrations at Γ by perturbation theory in revPBE, for the relaxed crystal."], "structure": {"origin_choice": 2, "cell": {"a": 5.493}, "sites": [["Si", "8a", 0.125, 0.125, 0.125]], "relaxed_in": "revPBE", "starting_structure": "a measured one from the Crystallography Open Database"}, "values": {"lowest_optical_vibration_at_Γ_in_cm⁻¹": 500, "highest_vibration_at_Γ_without_the_longitudinal_shift_in_cm⁻¹": 500}, "notes_on_the_results": {"notes": ["Optical vibrations at Γ in cm⁻¹: 500 (×3).", "The root mean square of all the frequencies at Γ, with the three acoustic ones as zero, is 354 cm⁻¹."]}, "run_times": {"this_calculation": ["Our DFT code, revPBE DFPT Γ-point phonons with their ground state (2 atoms, 7×7×7 k-mesh): 1 s on 4 vCPUs (Intel Xeon)."]}}